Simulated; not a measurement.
{"material": "Pnma YScO₃(001) on Pm-3m NiAl(110)", "what": "A dielectric film's permittivity, and the inverse capacitance of its ideal interface, calculated in r²SCAN+rVV10", "check_against_measurements": "The interface capacitance from this method failed its check against measurements, so it is only an ideal, abrupt interface's and shouldn't be taken for a real device's. On six measured capacitors it did worse than guessing, being about 60 m²/F too low for two of amorphous Al₂O₃, for which sapphire stood in, and from 7 too low to 9 too high for the others. The permittivities were far better than guessing, but also missed the bars that were set beforehand: the static one through a few crystals with soft modes, and the electronic one narrowly.", "cell": {"method": "Both lattices are from r²SCAN+rVV10 in VASP, and the electrode is strained to fit the film. This is the pair's smallest fit, whose faces needn't be those that would grow. The learned potential PET-MAD, with D3's dispersion, relaxed 32 placings and chose the endings and how the two lie. r²SCAN+rVV10 in our DFT code then relaxed the stack to 0.01 eV/Å, within any symmetry that it nearly had, and with the electrode's last 3 Å held where that potential left it. The DFT runs have no spin. It wasn't searched for unstable modes, and nothing tests whether the two would react.", "film": {"bulk_lattice_lengths_A": [5.715, 7.888, 5.417], "atoms": 90, "thickness_between_outer_atoms_A": 23.2, "plane_at_the_interface_before_relaxing": "3 O"}, "electrode": {"bulk_lattice_lengths_A": [2.857, 2.857, 2.857], "atoms": 40, "thickness_between_outer_atoms_A": 8.4, "plane_at_the_interface_before_relaxing": "4 Ni and 4 Al", "strain_in_the_plane": "+0.0% and −2.4%"}, "shortest_distance_across": "1.83 Å, from the electrode's Al to the film's O"}, "definitions": "The permittivity is along the film's normal. For a film of thickness t, 1/C per area is t/(ε ε₀) plus this one interface's inverse capacitance, and a capacitor's other interface adds its own. t counts from where the film would begin if all its atoms had the density of its middle, and each Å by which that plane is moved into the film adds 11.29/ε m²/F. A negative value only means that the film acts thinner than t. The added oxide thickness is the same quantity in Å of SiO₂. The electrode's imperfect screening is included. A small part of that, the Fermi level's rise within its bands, was worked out from its levels outside the program. Here t counts from 1.26 Å above the electrode's highest atom. Our DFT code's own output counts t from the input's dielectric_boundary, midway between the two sides, and lacks that small part, so it prints another value.", "with_relaxed_ions": {"method": "r²SCAN+rVV10, on 5×4 k-points with 0.15 eV of Gaussian smearing. A charged sheet over the film draws in 3×10¹² electrons per cm², and the values come from a straight line through the potential's change in the film. The ions relax in its field, at 0 K, with the film free along its normal and in shear but clamped in its plane. Constant forces cancel those that the first relaxation left.", "program": "Our DFT code (PAW, 500 eV)", "known_error": "The permittivity was a median of 4% from measurements at room temperature, on 39 crystals, but four of the five measured above 30 came out 18 to 110% too high. The inverse capacitance failed its check, and in trials on about 40 stacks a thicker film, a tighter relaxation or an electrode's finer k-mesh moved it by up to 0.8 m²/F, but for one that then fell into another structure.", "warnings": ["Some of these results are doubtful; see the notes after them."], "errors_from_the_lines_bend_and_any_leak_alone": {"permittivity": 2.0, "inverse_capacitance_m2_per_F": 0.5}, "static_permittivity": 23.9, "inverse_interface_capacitance_m2_per_F": 0.3, "added_oxide_thickness_A": 0.1, "notes_on_the_results": {"warnings": ["The gate stack's results may be inaccurate because the permittivity varies by 7.7% near the middle of the film. Use a thicker film of one material."]}}, "with_frozen_ions": {"method": "r²SCAN+rVV10, on 5×4 k-points with 0.15 eV of Gaussian smearing. A charged sheet over the film draws in 3×10¹² electrons per cm², and the values come from a straight line through the potential's change in the film. The ions are frozen.", "program": "Our DFT code (PAW, 500 eV)", "known_error": "The permittivity was 5% too high on average, against 36 measured crystals. This inverse capacitance wasn't compared with measurements. A k-mesh twice as fine moved it by up to 0.3 m²/F on ten electrodes. VASP repeated it within 0.5 on five of the six stacks that had a value in both codes.", "errors_from_the_lines_bend_and_any_leak_alone": {"permittivity": 0.005, "inverse_capacitance_m2_per_F": 0.04}, "electronic_permittivity": 4.43, "inverse_interface_capacitance_m2_per_F": 0.4, "added_oxide_thickness_A": 0.1}, "bulk_crystal": {"method": "The dielectric response of the film's bulk crystal in r²SCAN+rVV10, along the film's normal, at 0 K and in a fixed cell", "program": "our DFT code", "known_error": "Against measurements, the electronic value was 5% too high on average (41 crystals). The static one was a median of 5% off (43), but up to 60% too high where a mode is soft, and over three times too high in rutile.", "warnings": ["Some of these results are doubtful; see the notes after them."], "pressure_at_this_lattice_GPa": -0.9, "static_permittivity": 23.9, "electronic_permittivity": 4.44, "notes_on_the_results": {"warnings": ["The static dielectric tensor may be off by 0.1% because a polar mode is soft. Rerun with .accuracy('high') and without any SCF tolerance, then compare the two tensors."]}}, "structure": {"about": "As relaxed above. The first 90 atoms are the film's.", "cell_in_the_plane_A": [[5.715, 0.0], [0.0, 7.888]], "symbols": "O O O Y Sc Sc Y O O O O O O Y Sc Sc Y O O O O O O Y Sc Sc Y O O O O O O Y Sc Sc Y O O O O O O Y Sc Sc Y O O O O O O Y Sc Sc Y O O O O O O Y Sc Sc Y O O O O O O Y Sc Sc Y O O O O O O Y Sc Sc Y O O O Ni Al Ni Al Ni Al Ni Al Ni Al Ni Al Ni Al Ni Al Ni Al Ni Al Ni Al Ni Al Ni Al Ni Al Ni Al Ni Al Ni Al Ni Al Ni Al Ni Al", "positions_A": "2.10 3.75 39.40; 2.10 0.18 39.40; 0.35 5.91 39.13; 3.11 1.97 38.69; 0.24 7.85 38.61; 0.24 3.98 38.61; 2.62 5.91 38.66; 5.37 1.97 38.36; 4.09 4.48 37.57; 4.09 7.34 37.57; 1.10 4.37 36.85; 1.10 7.46 36.85; 2.56 1.97 36.62; 5.37 5.91 36.09; 2.92 7.87 35.92; 2.92 3.96 35.92; 0.42 1.97 35.81; 3.21 5.91 35.22; 4.64 3.37 34.89; 4.64 0.56 34.89; 1.78 3.39 34.26; 1.78 0.55 34.26; 0.36 5.91 33.93; 3.26 1.97 33.33; 0.04 -0.01 33.23; 0.04 3.95 33.23; 2.52 5.91 33.11; 5.43 1.97 32.52; 4.00 4.47 32.20; 4.00 7.36 32.20; 1.15 4.47 31.56; 1.15 7.35 31.56; 2.57 1.97 31.21; 5.39 5.91 30.63; 2.90 0.00 30.53; 2.90 3.94 30.53; 0.40 1.97 30.42; 3.22 5.91 29.83; 4.65 3.41 29.50; 4.65 0.53 29.50; 1.79 3.41 28.85; 1.79 0.52 28.85; 0.36 5.91 28.52; 3.26 1.97 27.93; 0.04 0.00 27.83; 0.04 3.94 27.83; 2.53 5.91 27.72; 5.43 1.97 27.13; 4.00 4.47 26.80; 4.00 7.35 26.80; 1.14 4.47 26.15; 1.14 7.35 26.15; 2.57 1.97 25.82; 5.38 5.91 25.24; 2.89 -0.01 25.13; 2.89 3.94 25.13; 0.40 1.97 25.02; 3.22 5.91 24.43; 4.64 3.41 24.10; 4.64 0.53 24.10; 1.79 3.40 23.46; 1.79 0.53 23.46; 0.36 5.91 23.13; 3.27 1.97 22.55; 0.04 -0.01 22.43; 0.04 3.95 22.43; 2.53 5.91 22.31; 5.44 1.97 21.74; 4.00 4.47 21.41; 4.00 7.35 21.41; 1.17 4.48 20.76; 1.17 7.35 20.76; 2.59 1.97 20.41; 5.39 5.91 19.82; 2.90 0.01 19.72; 2.90 3.92 19.72; 0.42 1.97 19.64; 3.22 5.91 19.03; 4.77 3.56 18.85; 4.77 0.38 18.85; 1.76 3.42 18.00; 1.76 0.51 18.00; 0.37 5.91 17.61; 3.05 1.97 16.80; 5.64 0.02 17.10; 5.64 3.92 17.10; 2.56 5.91 16.97; 5.29 1.97 16.51; 3.79 4.21 16.23; 3.79 7.62 16.23; 2.49 5.91 6.16; 3.92 3.94 6.00; 2.49 3.94 8.14; 3.92 5.91 8.09; 2.50 5.91 10.11; 3.92 3.93 10.14; 2.50 3.92 12.14; 3.93 5.91 12.17; 2.37 5.91 13.94; 3.86 4.03 14.41; 2.49 1.97 6.16; 3.92 7.89 6.00; 2.49 7.89 8.14; 3.92 1.97 8.09; 2.49 1.97 10.17; 3.92 7.89 10.14; 2.50 0.02 12.14; 3.97 1.97 12.24; 2.50 1.97 14.04; 3.86 7.80 14.41; 5.35 5.91 6.16; 1.06 3.94 6.00; 5.35 3.94 8.14; 1.06 5.91 8.09; 5.33 5.91 10.07; 1.05 3.93 10.14; 5.32 3.94 12.19; 1.04 5.91 12.04; 5.47 5.91 14.03; 1.10 3.92 14.15; 5.35 1.97 6.16; 1.06 7.89 6.00; 5.35 7.89 8.14; 1.06 1.97 8.09; 5.34 1.97 10.15; 1.05 7.89 10.14; 5.32 7.88 12.19; 1.01 1.97 12.19; 5.36 1.97 14.42; 1.10 0.02 14.15"}, "run_times": ["structure search with the learned potential PET-MAD and D3 (130 atoms): 228 s on 16 vCPUs (AMD EPYC).", "r²SCAN+rVV10 relaxation of the stack in our DFT code (130 atoms): 708 s on 16 vCPUs (AMD EPYC).", "r²SCAN+rVV10 gating of the stack with frozen ions in our DFT code (130 atoms): 786 s on 16 vCPUs (AMD EPYC).", "r²SCAN+rVV10 gating of the stack with relaxed ions in our DFT code (130 atoms): 1,863 s on 32 vCPUs (AMD EPYC).", "r²SCAN+rVV10 dielectric response of the bulk crystal in our DFT code (20 atoms): 73 s on 16 vCPUs (AMD EPYC)."]}